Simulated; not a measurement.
{"formula": "LiSn(NH2)3", "space_group": "P2_1/c", "property": "band gap", "method": {"name": "HSE06, without phonons or spin–orbit coupling, but for the values that name the coupling", "program": "dft", "known_error": "In our tests on 150 semiconductors to which it gave 1 to 4 eV, HSE06 missed the measured gap by 0.3 eV on average, and was up to about 1 eV too narrow in ionic ones."}, "notes": ["The change that spin–orbit coupling makes to the gap is from HSE06 made self-consistent with it.", "Coordinates of k are in the reciprocal axes of the conventional cell."], "values": {"band_gap_eV": 3.72, "gap_type": "indirect", "valence_top_at": "zone-boundary point k = (0, 0.5, 0)", "conduction_bottom_at": "Γ", "least_direct_gap_eV": 3.79, "least_direct_gap_at": "Γ", "band_gap_with_spin_orbit_eV": 3.72, "least_direct_gap_with_spin_orbit_eV": 3.78}, "structure": {"cell": {"a": 7.978, "b": 7.034, "c": 11.637, "beta": 134.88}, "sites": [["Li", "4e", 0.122, 0.012, 0.4703], ["Sn", "4e", 0.2041, 0.6451, 0.7275], ["N", "4e", 0.1617, 0.2226, 0.9267], ["N", "4e", 0.2511, 0.6978, 0.9307], ["N", "4e", 0.2537, 0.5589, 0.1974], ["H", "4e", 0.1969, 0.6679, 0.4245], ["H", "4e", 0.2078, 0.2171, 0.8647], ["H", "4e", 0.2753, 0.1362, 0.0245], ["H", "4e", 0.2891, 0.0191, 0.7863], ["H", "4e", 0.4072, 0.5486, 0.2256], ["H", "4e", 0.4267, 0.6944, 1.0355]], "relaxed_in": "r²SCAN+rVV10", "starting_structure": "a calculated one from the Materials Project"}, "ground_state": {"method": "r²SCAN+rVV10", "program": "dft", "energy_above_hull_meV_per_atom": 0, "band_gap_eV": 3.13, "band_gap_with_spin_orbit_eV": 3.12, "magnetic_order": "none"}, "run_times": {"this_property": ["HSE06 single point with band energies, 2 runs (44 atoms): 22 s (8 k-points, bands at 1 k-point) and 34 s (12 k-points, bands at 8 k-points) on 16 vCPUs (AMD EPYC).", "HSE06+SOC single point with band energies (44 atoms, 8 k-points, bands at 1 k-point): 85 s on 32 vCPUs (AMD EPYC).", "Together these used 60 vCPU-minutes."]}}